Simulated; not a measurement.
{"formula": "Hf2IrCu", "space_group": "P2_1/m", "property": "Mössbauer parameters", "of": {"nucleus": "193Ir"}, "method": {"name": "r²SCAN", "program": "dft", "known_error": "These runs use's own PAW data, which differ from the ground state's."}, "notes": ["Spin–orbit coupling is left out, which can move the gradients at and beside Hf and Ir. In our tests it moved some heavy elements' by next to nothing, and Bi's in Bi₂Se₃ by over half."], "caution": "The crystal's structure or ground state is in some doubt; see the notes after the results.", "structure": {"cell": {"a": 5.206, "b": 4.235, "c": 6.561, "beta": 104.66}, "sites": [["Hf", "2e", 0.212, 0.25, 0.4371], ["Hf", "2e", 0.2242, 0.25, 0.9452], ["Ir", "2e", 0.6766, 0.25, 0.7824], ["Cu", "2e", 0.6687, 0.25, 0.2932]], "relaxed_in": "r²SCAN", "starting_structure": "a guess, made by putting other elements into another crystal's structure, and relaxing or resizing it with learned potentials"}, "values": {"sites": {"Ir": {"isomer_shift_mm_per_s": 2.33, "quadrupole_splitting_mm_per_s": 4.57, "Vzz_1e21_V_per_m2": 29.2, "asymmetry": 0.28, "Vzz_axis": "along c"}}}, "ground_state": {"method": "r²SCAN", "program": "dft", "energy_above_hull_meV_per_atom": 0, "magnetic_order": "none"}, "notes_on_the_results": {"notes": ["The parameters are for atoms at rest. Velocities are for the γ ray of 73 keV. The splitting has the sign of eQVzz, for the ground level's tabulated quadrupole moment Q of +751 mb (Stone, IAEA, INDC(NDS)-0833, 2021).", "By Löwdin's projections in the DFT code, Ir's d orbitals hold 8.01 electrons, and dxy + dx²−y² − (dxz + dyz)/2 − dz² is −0.03, with z along the axis of Vzz. These counts move charge from anions to cations, so they compare only between sites with like neighbours, and to about 0.03 electron. A positive imbalance makes Vzz more positive, but uneven p orbitals, which aren't counted, often outweigh it.", "The isomer shift is against Ir metal, from the density at the nucleus by a straight line that is fitted to the measured shifts of 7 sites. So few sites make the known error itself unsure, and five of them are complex ions, which we calculated in salts of our own choice.", "The remaining notes are on the crystal's structure and ground state.", "Learned potentials relaxed some other structures of this formula and put them higher, and DFT didn't calculate them, so one may still be lower."]}, "run_times": {"this_property": ["r²SCAN single point with electric field gradients (8 atoms, 2,704 k-points): 62 s on 16 vCPUs (Intel Xeon).", "r²SCAN single point with electric field gradients on a coarser k-mesh as a check (8 atoms, 1,260 k-points): 3.2 min on 4 vCPUs (Intel Xeon).", "r²SCAN single point (8 atoms, 640 k-points): 24 s on 16 vCPUs (AMD EPYC).", "Together these used 36 vCPU-minutes."]}}